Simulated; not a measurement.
{"formula": "KCd4As3", "space_group": "R-3m", "property": "Seebeck coefficient against doping and temperature", "of": {"carriers": "electrons"}, "method": {"name": "Boltzmann equation at a constant relaxation time, on r²SCAN's bands with spin–orbit coupling and without rVV10", "program": "The DFT code and BoltzTraP2 26.3.1", "known_error": "In our tests on six undoped semimetals at 300 K, it had the wrong sign in four, and missed the measured coefficients by 9 to 177 μV/K. In later tests with the DFT code on ScAs and WSi₂, whose bands overlap by over 1 eV, it had the right signs, and missed their small coefficients by up to 7 μV/K. In our tests on 18 doped crystals with gaps under 1 eV in r²SCAN, it missed 76 measured coefficients by 24 μV/K in the median, and nine in ten by under 100. Our checks add no k-points between the lines that a note describes, so a value can occasionally be off by several times what they show, above all where many bands cross near an edge, as in a supercell."}, "notes": ["The undoped values hang on the gap, and the coefficient above all on the assumption that electrons and holes have the same relaxation time.", "Each mass is that of one parabolic band with as many electrons and the same conductivity or Seebeck coefficient. Those are of the electrons alone, and count the undoped crystal's own among them.", "While one sign of carrier conducts, the coefficient depends on how the relaxation time changes with energy, and not on its length. The second set of values has scattering in proportion to the density of states, which in doped crystals missed measurements by more, nearly always falling short, and sometimes had the wrong sign.", "Doping only moves the Fermi level in the static crystal's bands, which is crude at 10²¹ per cm³. Phonon drag and polarons are left out, and whether the crystal can be so doped or so heated isn't calculated."], "caution": "Some of these results are doubtful; see the notes after them.", "values": {"net_doping_per_cm3": [1e+18, 1e+19, 1e+20, 1e+21], "seebeck_coefficient_microvolt_per_K": {"300 K": [-115, -127, -19, null], "600 K": [-86, -99, -46, null], "900 K": [-74, -83, -84, null]}, "seebeck_coefficient_with_scattering_by_density_of_states_microvolt_per_K": {"300 K": [-155, -126, -8, null], "600 K": [-138, -124, -16, null], "900 K": [-116, -108, -28, null]}, "seebeck_coefficient_by_axis_microvolt_per_K": {"a": {"300 K": [-126, -129, -19, null], "600 K": [-94, -104, -46, null], "900 K": [-80, -87, -83, null]}, "c": {"300 K": [181, 55, -22, null], "600 K": [190, 162, -115, null], "900 K": [170, 149, -197, null]}}, "conductivity_over_relaxation_time_1e18_per_ohm_m_s": {"300 K": [1.3, 2.5, 16, null], "600 K": [3.7, 4.4, 16, null], "900 K": [6.3, 6.8, 15, null]}, "conductivity_over_relaxation_time_by_axis_1e18_per_ohm_m_s": {"a": {"300 K": [1.8, 3.7, 24, null], "600 K": [5.4, 6.4, 23, null], "900 K": [9.3, 10, 23, null]}, "c": {"300 K": [0.13, 0.089, 0.28, null], "600 K": [0.29, 0.23, 0.33, null], "900 K": [0.45, 0.4, 0.5, null]}}, "undoped_seebeck_coefficient_microvolt_per_K": {"300 K": -104, "600 K": -84, "900 K": -72}, "undoped_seebeck_coefficient_with_scattering_by_density_of_states_microvolt_per_K": {"300 K": -156, "600 K": -139, "900 K": -117}, "undoped_seebeck_coefficient_by_axis_microvolt_per_K": {"a": {"300 K": -116, "600 K": -92, "900 K": -78}, "c": {"300 K": 188, "600 K": 191, "900 K": 172}}, "undoped_conductivity_over_relaxation_time_1e18_per_ohm_m_s": {"300 K": 1.2, "600 K": 3.6, "900 K": 6.3}, "undoped_conductivity_over_relaxation_time_by_axis_1e18_per_ohm_m_s": {"a": {"300 K": 1.7, "600 K": 5.3, "900 K": 9.2}, "c": {"300 K": 0.14, "600 K": 0.29, "900 K": 0.45}}, "undoped_carriers_of_each_sign_per_cm3": {"300 K": 4.2e+18, "600 K": 1.4e+19, "900 K": 2.8e+19}, "fermi_level_above_the_conduction_band_bottom_eV": {"300 K": [0.02, 0.05, 0.32, null], "600 K": [0.04, 0.07, 0.31, null], "900 K": [0.08, 0.09, 0.29, null]}, "conductivity_mass_in_electron_masses": {"300 K": [0.13, 0.13, 0.17, null], "600 K": [0.14, 0.14, 0.18, null], "900 K": [0.15, 0.15, 0.19, null]}, "seebeck_mass_in_electron_masses": {"300 K": [0.3, 0.28, 0.14, null], "600 K": [0.22, 0.22, 0.17, null], "900 K": [0.2, 0.2, 0.22, null]}, "highest_power_factor_over_relaxation_time_1e10_W_per_m_K2_s": {"300 K": 4.1, "600 K": 13, "900 K": 35}, "doping_at_that_power_factor_per_cm3": {"300 K": 1e+19, "600 K": 2e+20, "900 K": 3e+20}, "seebeck_coefficient_at_that_power_factor_microvolt_per_K": {"300 K": -117, "600 K": -69, "900 K": -102}, "with_a_coefficient_of_at_least_100_microvolt_per_K": {"highest_power_factor_over_relaxation_time_1e10_W_per_m_K2_s": {"600 K": 5.4}, "doping_at_that_power_factor_per_cm3": {"600 K": 2e+19}, "seebeck_coefficient_at_that_power_factor_microvolt_per_K": {"600 K": -100}}, "gap_of_these_bands_eV": 0.01}, "structure": {"cell": {"a": 4.474, "c": 35.752}, "sites": [["K", "3a", 0, 0, 0], ["Cd", "6c", 0, 0, 0.1987], ["Cd", "6c", 0, 0, 0.4107], ["As", "3b", 0, 0, 0.5], ["As", "6c", 0, 0, 0.2728]], "relaxed_in": "r²SCAN+rVV10", "starting_structure": "a measured one from the Crystallography Open Database"}, "ground_state": {"method": "r²SCAN+rVV10", "program": "dft", "energy_above_hull_meV_per_atom": 0, "magnetic_order": "none"}, "notes_on_the_results": {"notes": ["The undoped crystal's own electrons and holes change the coefficient by 10 μV/K or more up to 10¹⁹ per cm³ at 300 K, up to 10¹⁹ at 600 K and up to 10¹⁹ at 900 K, and the second set's often at heavier doping and lower temperature too. Those values hang on the gap, and on giving electrons and holes the same relaxation time. r²SCAN usually makes a gap too narrow.", "The bands have a gap of 0.01 eV, against a gap or overlap of under 0.05 eV without spin–orbit coupling. A narrow gap or an overlap can change much with the method, and these results with it.", "Within 0.3 eV of their bottom, the conduction bands have minima at a point near k = (0, 0, 0.72) (2 valleys). Here k is in the reciprocal axes of the conventional cell. Valleys with a barrier of under 15 meV between them count as one. Where two bands cross, the interpolation can make the crossing look like a valley.", "The sums count the calculated bands' states within 1.2 eV of the band edges, with BoltzTraP2's limit on the Fermi function's argument (fd._FD_XMAX) set to 60. For the second set, our script finds the mean squared velocity at each energy in bins of 0.005 meV, on up to eight randomly shifted k-meshes.", "BoltzTraP2 interpolated the bands from 445 k-points that symmetry leaves distinct, and misses further points near the edges by about 1 meV. The crystal's lattice planes lie up to 11.9 Å apart, so each k-point near a band edge was put on a line of 16 across the zone, at right angles to those planes. As a check, the sums were repeated with lines of half as many, and with a Fourier series that is smoother from one line to the next, and on a coarser mesh of the interpolated bands, each time with other random shifts. That changes the given tables of Seebeck coefficients and conductivities by 2% or less, with a coefficient's size taken as at least 86 μV/K and at most 500.", "If the real crystal has a gap, even HSE06 may leave it too narrow or closed, since the structure was relaxed without one, which can move the bonds that set it.", "A null Seebeck coefficient at one doping is where the Fermi level would lie over 0.5 eV beyond the gap, which wasn't calculated.", "The values without an axis are for grains of all orientations side by side. It can conduct under 5% as well along c as it does at best, so the coefficient there is of little use, and a few carriers of the other sign can set it.", "The highest power factor is sought among the dopings of 10¹⁷ to 10²¹ per cm³ that give the coefficient the carriers' own sign, and leave the Fermi level within 0.5 eV of the gap. At 600 and 900 K it is still rising at one of those limits. At 600 K its coefficient is under 100 μV/K in size, so the carriers' own conduction of heat would leave a poor thermoelectric.", "The remaining notes are on the crystal's structure and ground state.", "Learned potentials relaxed some other structures of this formula and put them higher, and DFT didn't calculate them, so one may still be lower.", "The ground state's bands, in r²SCAN+rVV10, touch or overlap only slightly, and that functional can close a real gap."]}, "run_times": {"this_property": ["r²SCAN single point, 2 runs (8 atoms): 6 s (50 k-points) and 15 s (578 k-points) on 4 vCPUs (AMD EPYC).", "r²SCAN single point with band energies, 2 runs (8 atoms, 338 k-points): 11 s (bands at 126 k-points) and 21 s (bands at 507 k-points) on 16 vCPUs (AMD EPYC).", "r²SCAN single point with band energies, 2 runs (8 atoms, 338 k-points): 14 s (bands at 9 k-points) and 15 s (bands at 13 k-points) on 4 vCPUs (AMD EPYC).", "r²SCAN+SOC single point with band energies, 4 runs (8 atoms, 338 k-points): from 15 s (bands at 31 k-points) to 25 s (bands at 32 k-points) on 16 vCPUs, summing to 80 s.", "r²SCAN+SOC single point with band energies, 2 runs (8 atoms, 338 k-points): 1.8 min (bands at 152 k-points) and 3.7 min (bands at 153 k-points) on 4 vCPUs (Intel Xeon).", "BoltzTraP2, band interpolation and Boltzmann transport, 4 runs (8 atoms, 10 bands): from 20 s to 38 s (both of those: 445 irreducible k-points) on 4 vCPUs (AMD EPYC), summing to 1.9 min.", "BoltzTraP2, band interpolation and search for valleys (8 atoms, 10 bands, 146 irreducible k-points): 13 s on 4 vCPUs (AMD EPYC).", "Together these used 63 vCPU-minutes."]}}